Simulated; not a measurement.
{"formula": "LaCuOS", "space_group": "P4/nmm", "property": "surface energy and band edges", "of": {"face": "(1 0 1)", "termination": "S, with CuO at 0.57 Å beneath it as cut"}, "method": {"name": "r²SCAN on a slab, with HSE06 for the band edges that are marked so", "program": "dft", "known_error": "In our tests on ten faces, ionisation energies were on average 0.4 eV off in HSE06 and 0.8 in r²SCAN, and up to 1.1 and 1.7 too low (MgO), and seven faces' affinities 0.3 and 0.4 eV off on average, and up to 0.9 and 1.2; the surface energy is untested."}, "notes": ["The band edges are the crystal's own, and leave out the face's states in the gap.", "The cut breaks 10.7 La–S (3.26 Å), 5.3 Cu–S (2.40 Å) and 5.3 La–O (2.36 Å) bonds per nm², besides 5.3 Cu–Cu (2.81 Å) contacts, for the two new faces together.", "The slab is bare and stoichiometric. A learned potential (PET-OMat) chose its cut and starting positions, from which r²SCAN relaxed it, with its middle held. A reconstruction may have been missed.", "The remaining notes are on the crystal's structure and ground state.", "r²SCAN puts Cu's and Ag's filled d levels too high, so such a compound's gap is typically 0.6 to 1.1 eV too narrow, and can close."], "values": {"surface_energy_J_per_m2": 0.78, "ionisation_energy_eV": 4.46, "electron_affinity_eV": 2.53, "ionisation_energy_hse06_eV": 5.07, "electron_affinity_hse06_eV": 2.18, "gap_at_face_eV": 1.82, "filled_surface_states_above_valence_top_eV": 0.11, "tensile_surface_stress_averaged_over_directions_N_per_m": 0.9, "outer_atoms_move_out_from_slab_middle_A": {"S": -0.16}}, "structure": {"origin_choice": 2, "cell": {"a": 3.98, "c": 8.536}, "sites": [["La", "2c", 0.25, 0.25, 0.3515], ["Cu", "2a", 0.75, 0.25, 0], ["O", "2b", 0.75, 0.25, 0.5], ["S", "2c", 0.25, 0.25, 0.8419]], "relaxed_in": "r²SCAN", "starting_structure": "a measured one from the Crystallography Open Database", "slab": {"atoms": 40, "thickness_A": 18.0, "surface_cell": {"a": 3.98, "b": 9.42, "gamma": 90.0}}}, "ground_state": {"method": "r²SCAN", "program": "dft", "energy_above_hull_meV_per_atom": 0, "magnetic_order": "none"}, "notes_on_the_results": {"notes": ["Another cut of this face gives 0.83 J/m²."]}, "run_times": {"this_property": ["The learned potential PET-OMat, first guess at the structure, which DFT may not use (8 atoms): 8 s on 4 vCPUs (AMD EPYC).", "The learned potential PET-OMat, screening and relaxations of candidate slabs, 3 runs (at most 128 atoms): from 24 s (1 face) to 3.7 min (13 faces) on 16 vCPUs (AMD EPYC), summing to 5.1 min.", "r²SCAN relaxation in a fixed cell (32 atoms, 10 k-points, cell with vacuum, 6 steps): 4 s on one H100 GPU.", "r²SCAN relaxation in a fixed cell, 2 runs (24 atoms, 10 k-points, cell with vacuum): 31 s (6 steps) and 37 s (7 steps) on 4 vCPUs.", "r²SCAN single point, 6 runs: from 7 s (8 atoms, 126 k-points) to 52 s (32 atoms, 12 k-points, cell with vacuum) on 4 vCPUs (AMD EPYC), summing to 2.6 min.", "r²SCAN relaxation in a fixed cell, 5 runs (10 k-points, cell with vacuum): from 25 s (24 atoms, 6 steps) to 70 s (48 atoms, 6 steps) on 16 vCPUs (Intel Xeon), summing to 3.2 min.", "r²SCAN single point, 4 runs (cell with vacuum): from 20 s (40 atoms, 18 k-points) to 29 s (48 atoms, 12 k-points) on 16 vCPUs (Intel Xeon), summing to 1.7 min.", "r²SCAN single point, 5 runs (cell with vacuum): from 18 s (24 atoms, 8 k-points) to 50 s (24 atoms, 18 k-points) on 4 vCPUs (Intel Xeon), summing to 2.6 min.", "r²SCAN single point with band energies, 4 runs (cell with vacuum): from 47 s to 64 s (both of those: 40 atoms, 18 k-points, bands at 21 k-points) on 16 vCPUs (Intel Xeon), summing to 3.9 min.", "r²SCAN single point with band energies (8 atoms, 64 k-points, bands at 1 k-point): 7 s on 4 vCPUs (Intel Xeon).", "HSE06 single point (8 atoms, 64 k-points): 25 s on 16 vCPUs (Intel Xeon).", "HSE06 single point, 4 runs (8 k-points, cell with vacuum): from 56 s (24 atoms) to 1.8 min (32 atoms) on 16 vCPUs (Intel Xeon), summing to 5.1 min.", "Together these used 5.6 vCPU-hours and 4 s of an H100.", "These runs were for 4 cuts of its faces together."]}}